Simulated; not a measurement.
{"formula": "PdAg", "space_group": "Pmmn", "property": "optical response and colour of a metal", "method": {"name": "r²SCAN", "program": "dft", "known_error": "In our tests on 21 metals, its reflectance near 633 nm missed the measured one by 4 percentage points in the median, but by 19 to 28 in copper, TiN and AuAl₂, and in an earlier test by 38 in VN."}, "notes": ["The spectrum is that of independent particles, without local fields or spin–orbit coupling. The free electrons' damping isn't calculated, but taken as 0.1 eV. The transitions between bands are smeared by 0.1 eV, and their lifetimes, which would smooth peaks and dips, are left out.", "A reflectance is a flat surface's at normal incidence, and the colour is that of its mirror reflection in daylight. They and ε are means over polarisations. The film is free-standing and has that mean ε, and the sunlight is AM1.5G. The sphere is far smaller than the wavelength, and a value for a range is a mean over photon energy.", "r²SCAN puts the filled d bands of Ag too high, so any transitions from them begin too low, in a true metal by some tenths of an eV.", "The lowest plasmon is taken as the first energy at which ε₁ rises through zero with an ε₂ under 2, or under 5 if that zero is sharp."], "values": {"unscreened_plasma_energy_of_free_electrons_eV": 5.7, "least_unscreened_plasma_energy_over_polarisations_eV": 5.61, "polarisation_of_plasmon_and_onset": "none, as they are those of the mean ε", "lowest_plasmon_eV": null, "interband_onset_eV": null, "reflectance_percent": {"450 nm": 54, "550 nm": 57, "633 nm": 59, "650 nm": 60}, "permittivity_at_633_nm": {"ε1": -6.0, "ε2": 18}, "interband_ε2": {"0.5 eV": 37, "0.75 eV": 26, "1 eV": 24, "1.25 eV": 24, "1.5 eV": 22, "2 eV": 17, "3 eV": 10, "5 eV": 4.6}, "plasmonic_quality_−ε1/ε2_at_633_nm": 0.34, "colour_CIELAB": {"L*": 80, "a*": 0, "b*": 3, "C*": 3}, "sunlight_absorbed_by_an_opaque_piece_percent": 37, "daylight_through_a_10_nm_film_percent": 27, "width_of_hyperbolic_range_eV": 0.0, "absorption_of_a_small_sphere_in_water_um2_per_um3": {"400 to 700 nm": 20, "700 to 1350 nm": 5.8}, "mean_interband_ε2_from_800_to_2500_nm": 25}, "structure": {"origin_choice": 2, "cell": {"a": 2.826, "b": 4.008, "c": 5.649}, "sites": [["Pd", "2a", 0.25, 0.25, 0.1216], ["Ag", "2a", 0.25, 0.25, 0.6294]], "relaxed_in": "r²SCAN", "starting_structure": "a calculated one from the Alexandria database"}, "ground_state": {"method": "r²SCAN", "program": "dft", "energy_above_hull_meV_per_atom": 12, "magnetic_order": "none"}, "notes_on_the_results": {"notes": ["The free electrons' plasma energy is 5.70 eV (5.8 along a, 5.6 along b and 5.7 along c). The mean ε₁ first rises through zero at 6.78 eV, but with an ε₂ of 2.4 that is too damped to count as a plasmon. With such a loss a zero counts only if its width is under a fifth of its energy, and this one's width is 2.94 eV. The mean ε has no plasmon up to 24 eV.", "The mean ε₂ of the transitions between bands is already over 1 at 0.3 eV, the lowest energy that is looked at, so no onset is given.", "At 633 nm, depending on the polarisation, it reflects 56% along a, 60% along b and 62% along c, a contrast of 6 points.", "The absorption of a small sphere of it in water has no strong, clear peak between 0.5 and 5 eV, but rises to 103 μm² per μm³ by 5 eV. The sphere's plasmon needs ε₁ near −3.5 and a small ε₂.", "From 6.74 eV to 6.83 eV, ε₁ is negative for one polarisation and positive for another. But to count as hyperbolic it has to be larger in size than ε₂ in both, and no such range is 0.05 eV wide. Within that stretch it comes nearest at 6.79 eV, where ε is −0.08 + 2.4i along a, 0.08 + 2.3i along b and 0.05 + 2.3i along c.", "The remaining notes are on the crystal's structure and ground state.", "The crystal lies 12 meV per atom above another structure of this formula, one from the Materials Project in space group R-3m."]}, "run_times": {"this_property": ["r²SCAN single point with independent-particle optics (4 atoms, 880 k-points, 440-point k-mesh for the optics, 69 bands, k·p interpolation between the k-points): 1.8 min on 4 vCPUs (Intel Xeon)."]}}